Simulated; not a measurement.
{"formula": "InAl3N4", "space_group": "Cm", "property": "point defect", "of": {"defect": "Mg on Al's site", "site": ["Al", "2a", 0.7546, 0, 0.0932]}, "method": {"name": "r²SCAN supercell at one k-point, searched from several starting structures in PBEsol, corrected for its size, and set against HSE06's band edges", "program": "VASP 6.6.1, with our DFT code for the band edges and the permittivity, and pydefect 0.10.1 for the correction", "known_error": "Twenty-four acceptors' levels were 0.26 eV from measured ones on average, and mostly too deep; formation energies were 0.5 eV off for Schottky and Frenkel pairs, nearly all in halides, and a like calculation of neutral oxygen vacancies was 0.8 eV off."}, "notes": ["The remaining notes are on the crystal's structure and ground state.", "The gap in r²SCAN is typically 20 to 30% too narrow, by our tests."], "caution": "Some of these results are doubtful; see the notes after them.", "structure": {"cell": {"a": 11.774, "b": 3.202, "c": 5.575, "beta": 117.84}, "sites": [["In", "2a", 0, 0, 0], ["Al", "2a", 0.2443, 0, 0.5813], ["Al", "2a", 0.4968, 0, 0.5036], ["Al", "2a", 0.7546, 0, 0.0932], ["N", "2a", 0.2037, 0, 0.2049], ["N", "2a", 0.4232, 0, 0.734], ["N", "2a", 0.6861, 0, 0.6944], ["N", "2a", 0.9375, 0, 0.2983]], "relaxed_in": "r²SCAN", "starting_structure": "an ordered model of a disordered alloy, made by putting other elements into a structure from the Materials Project or the Crystallography Open Database and relaxing it with the learned potential PET-OMat"}, "values": {"host_band_gap_eV": 3.5, "stable_charges": [0, -1], "further_charges_may_be_stable": true, "transition_levels": [{"charges": "0/-1", "above_valence_band_eV": null, "below_conduction_band_eV": null}], "formation_energy_with_fermi_level_at_valence_band_top_eV": {"0": null, "-1": 1.95}, "formation_energy_with_fermi_level_in_mid_gap_eV": 0.19, "growth_for_these_energies": {"chemical_potentials_from_elements_at_0_K_eV": {"Mg": -1.4, "Al": -3.06}, "in_equilibrium_with": ["the phases into which the crystal would decompose, in its place", "elemental In", "solid AlN from the Materials Project", "solid Mg₃N₂ from the Materials Project"]}}, "ground_state": {"method": "r²SCAN", "program": "our DFT code", "energy_above_hull_meV_per_atom": 85, "magnetic_order": "none"}, "repeats": [{"of": "the study of a defect", "report": ["Where the record gives no value, any figure that this repeat has for it isn't a value either.", "With r²SCAN, our DFT code recomputed the charge states that are stable or nearly so, on VASP's structures, with its own PAW files and elemental energies. The conditions of growth, the permittivity and HSE06's shift of the band edges weren't recomputed. Our DFT code's orbitals weren't examined, so VASP's runs decide which states count, and which of them move with a band edge. VASP's values are in brackets. Counting from the valence-band top, it has (0/−1) not settled (not settled). The defect's formation energy in mid-gap is 0.22 eV (0.19 eV).", "The repeat doesn't remove any doubt that the notes give."], "run_times": {"this_calculation": ["Our DFT code, r²SCAN single point, 2 runs (72 atoms, 1 k-point): 13 s and 14 s (charged cell) on 4 vCPUs (AMD EPYC).", "pydefect, finite-size charge corrections: 3 s on 4 vCPUs (Intel Xeon).", "Our DFT code, r²SCAN single point with band energies (8 atoms, 225 k-points, bands at 26 k-points): 8 s on 4 vCPUs (AMD EPYC).", "Together these used 2.5 vCPU-minutes."]}}], "notes_on_the_results": {"notes": ["Charges from +1 to −1 were calculated, in a supercell of 72 atoms whose images lie 9.6 Å apart. There, at one mean-value k-point, away from Γ, VASP relaxed eight defect structures with PBEsol, and then, with r²SCAN, the best at each charge that the defect held. A relaxation stops, often at its first step in the second functional, once it is predicted to gain under 4 meV more in the first or 8 meV in the second, and that gain is counted. One that runs out of steps may have up to 50 meV left. The size correction (after Kumagai and Oba) uses a static permittivity of 8.7 to 9.7 by axis. Of three sites it is on the one that is lowest at a charge of −1, by 0.13 and 0.41 eV in PBEsol. Its other charges were started only there, and on another site its levels may differ.", "Aligned by the mean electrostatic potential, HSE06's valence-band top lies 0.62 eV below r²SCAN's, and its conduction-band bottom 0.11 eV above r²SCAN's, whose gap is 2.77 eV with the supercell's settings. Unless it is said below, a deep level stays put while those edges move, so its depth changes by that edge's shift.", "The level (0/−1) isn't settled: at a charge of 0, the search for a trapped hole found only one that has at most a quarter of its orbital on any one atom, and whose depth this method can't give. It isn't known whether the defect can turn positive.", "At a charge of −1, it has 4 N at 2.05 to 2.14 Å, where Al had 4 N at 1.91 to 1.98 Å.", "By these energies the crystal can't form from N₂ at 1000 K and 1 bar (−1.03 eV for N), so, of the growths that its competing phases allow, the one that needs the least of that gas is taken, whether or not it is the best. These energies put the crystal 85 meV per atom above its competing phases of other formulas, so it is taken as level with them, which narrows the chemical potentials' range or fixes them.", "These further numbers aren't settled. At a charge of 0 the search for a trapped hole found one that is bound by 0.58 eV, but only 15% of it lies on its leading atom. The distortion that traps the hole costs 0.29 eV, so that its light would peak at 2.63 eV.", "These numbers aren't settled, and are only for information. With the Fermi level at the valence-band top, the formation energy came out at 1.78 eV or less at a charge of 0. A bound isn't a run's energy, but that of the next charge with a weakly bound carrier added.", "With the Fermi level less than 1.56 eV below the conduction-band bottom its energy is below zero, so it would form until it had pushed the Fermi level back. No growth is in equilibrium with so unstable a crystal. Its own atoms' chemical potentials are on average 0.08 eV higher than those that are used, and one element's may be several times that, which would shift the formation energies, but not the levels.", "Only the nearest neighbours are listed, so longer bonds may be left out. HSE06 often makes so wide a gap too narrow, by a few tenths of an eV or, in the widest, by over 2 eV, so levels may lie further from one edge or both than is given, and one just inside the true gap may be missed. The edges' error also passes into the formation energies of charged states, and of those with a shallow or localised carrier."]}, "run_times": {"this_property": ["Our DFT code, r²SCAN single point (8 atoms, 96 k-points): 5 s on 4 vCPUs (AMD EPYC).", "Our DFT code, HSE06 single point with band energies (8 atoms, 108 k-points, bands at 1 k-point): 18 s on 16 vCPUs (AMD EPYC).", "Our DFT code, r²SCAN single point with band energies (8 atoms, 225 k-points, bands at 4 k-points): 6 s on 4 vCPUs (AMD EPYC).", "Our DFT code, r²SCAN DFPT Γ-point phonons, permittivity and Born charges with their ground state (8 atoms, 160 k-points, further k-points of its own for the field's response): 17 s on 16 vCPUs (AMD EPYC).", "pydefect, finite-size charge corrections, 13 runs: 2 to 3 s each on 4 vCPUs (Intel Xeon), summing to 27 s.", "Its runs, timed or not, include those on the perfect crystal, and any on an element, but not those behind its hull of competing phases."]}}